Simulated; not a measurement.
{"formula": "La2MgPt4Sb3", "space_group": "P-4m2", "property": "plasma frequency and Fermi velocity", "method": {"name": "r²SCAN", "program": "The DFT code and BoltzTraP2 26.3.1", "known_error": "In our tests on 28 metals, its plasma frequencies missed the measured ones by 13% in the median and were mostly too high, most of all in the magnets Fe and FeSn, at 1.7 and 2.6 times the measured."}, "notes": ["BoltzTraP2 interpolated the bands from 228 irreducible k-points. The sums over the Fermi surface are at 300 K, without spin–orbit coupling. The plasma frequency is Drude's, unscreened. All electrons are taken to have one mean free path λ, which isn't calculated. Correlations that make electrons heavier are left out."], "values": {"plasma_frequency_eV": 3.72, "rms_fermi_velocity_1e5_m_per_s": 5.11, "resistivity_times_mean_free_path_1e-16_ohm_m2": 19.6, "lowest_plasma_frequency_eV": 3.34, "highest_plasma_frequency_eV": 3.9, "resistivity_times_mean_free_path_along_best_axis_1e-16_ohm_m2": 17.3, "resistivity_times_mean_free_path_along_worst_axis_1e-16_ohm_m2": 26.8}, "structure": {"cell": {"a": 4.549, "c": 10.794}, "sites": [["La", "2g", 0, 0.5, 0.2645], ["Mg", "1a", 0, 0, 0], ["Pt", "1c", 0.5, 0.5, 0.5], ["Pt", "1d", 0, 0, 0.5], ["Pt", "2g", 0, 0.5, 0.8714], ["Sb", "1b", 0.5, 0.5, 0], ["Sb", "2g", 0, 0.5, 0.6316]], "relaxed_in": "r²SCAN", "starting_structure": "a calculated one from the Alexandria database"}, "ground_state": {"method": "r²SCAN", "program": "dft", "energy_above_hull_meV_per_atom": 49, "magnetic_order": "none"}, "notes_on_the_results": {"notes": ["The plasma frequency is 3.90 eV in the ab plane and 3.34 along c, with a root mean square of 3.72. On their own k-mesh, these sums have 0.45 states per eV and atom at the Fermi level.", "The resistivity times λ is 17.3 × 10⁻¹⁶ Ω m² in the ab plane and 26.8 along c, with a harmonic mean of 19.6."]}, "run_times": {"this_property": ["r²SCAN single point with band energies (10 atoms, 196 k-points, bands at 40 k-points): 30 s on 4 vCPUs (AMD EPYC).", "r²SCAN single point with band energies, 4 runs (10 atoms, 196 k-points): from 14 s (bands at 105 k-points) to 35 s (bands at 320 k-points) on 16 vCPUs (AMD EPYC), summing to 97 s.", "BoltzTraP2, band interpolation and Boltzmann transport, 3 runs (10 atoms): from 4 s (6 bands, 228 irreducible k-points) to 6 s (6 bands, 105 irreducible k-points) on 4 vCPUs (AMD EPYC), summing to 16 s.", "Together these used 29 vCPU-minutes."]}}